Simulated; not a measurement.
{"formula": "V2Co9Ni", "space_group": "P4/mmm", "property": "orbital make-up of the electronic states", "method": {"name": "r²SCAN, with Löwdin's projections of the states", "program": "our DFT code", "known_error": "In our tests on 61 crystals, our DFT code and VASP agreed within 0.05 eV on a centre and 1 point on a share nine times in ten, but another choice of orbitals often changes a share by 10 to 60% of itself, and typically moves a centre by 0.1 eV, or by 0.3 for an early metal's d and 0.7 for a metal's p."}, "notes": ["Our DFT code projects the states on free atoms' orbitals, made orthogonal by Löwdin's method, and our own script averages over energy, so counts and shares are approximate.", "A shell's centre is the mean energy of the middle 80% of its filled states, over all its element's atoms, and its marks are the means around their 10% and 90% points. Its count includes its share of the bonds, so a formally empty shell has one too.", "Energies are from the Fermi level, and states are counted down to −12 eV, or −17 for V 3d. A shell may have gaps between its marks, so its centre is a mean and needn't be a level. Weight in a distant band can pull a mark far out, and the centre too.", "Densities of states are of both spins, and are converged to about 5%, except beside narrow peaks and in dips. Those at the Fermi level are averaged over about 0.1 eV, so beside a steep edge they take in its tail.", "The rest of the states lies in shells that aren't named, such as most elements' outer s, or in no orbital, as between the atoms. Most metals' empty p shells aren't projected on, so their neighbours' counts and shares take in part of that weight.", "The remaining notes are on the crystal's structure and ground state.", "r²SCAN puts the magnetic metals Cr, Fe and Co too low in energy beside many of their compounds, so one that has been made can seem unstable, most of all where that element is among its competing phases.", "r²SCAN can give a metal moments that are too large, or that the real one lacks, and can choose the wrong order."], "structure": {"cell": {"a": 3.505, "c": 10.6}, "sites": [["V", "2g", 0, 0, 0.3355], ["Co", "1c", 0.5, 0.5, 0], ["Co", "2e", 0, 0.5, 0.5], ["Co", "2h", 0.5, 0.5, 0.3329], ["Co", "4i", 0, 0.5, 0.162], ["Ni", "1a", 0, 0, 0]], "relaxed_in": "r²SCAN", "starting_structure": "a calculated one from the Alexandria database"}, "values": {"filled_shells": {"V 3d": {"electrons_per_atom": 3.9, "centre_eV": -2.83, "lower_mark_eV": -4.9, "upper_mark_eV": -0.8}, "Co 3d": {"electrons_per_atom": 7.8, "centre_eV": -2.66, "lower_mark_eV": -4.7, "upper_mark_eV": -0.8}, "Ni 3d": {"electrons_per_atom": 8.8, "centre_eV": -2.5, "lower_mark_eV": -4.6, "upper_mark_eV": -0.9}}, "states_at_the_fermi_level_per_eV_per_atom": 0.92, "mean_states_per_eV_per_atom_in_ranges_from_the_fermi_level": {"−1.5 to 0 eV": 1.17, "−0.3 to 0 eV": 0.85, "0 to 0.3 eV": 0.86, "0 to 1.5 eV": 1.35}, "shares_at_the_fermi_level_percent": {"Co 3d": 79, "V 3d": 9, "Ni 3d": 7, "the rest": 5}, "states_at_the_fermi_level_per_eV_per_atom_of_its_element": {"V 3d": 0.51, "Co 3d": 0.96, "Ni 3d": 0.8}}, "ground_state": {"method": "r²SCAN", "program": "our DFT code", "energy_above_hull_meV_per_atom": 64, "magnetic_order": "ferrimagnetic"}, "notes_on_the_results": {"notes": ["Within 1.5 eV of the Fermi level the density of states, per eV and atom and averaged over about 0.1 eV, is highest (2.13) at +1.00 eV. It stays above half of that from +0.53 to +1.48 eV. Within 1.5 eV of the Fermi level it is lowest (0.78) at −0.55 eV."]}, "run_times": {"this_property": ["Our DFT code, r²SCAN single point with density of states (12 atoms, 400 k-points, 2,527-point k-mesh for the density of states, spin-polarised): 49 s on 16 vCPUs (AMD EPYC)."]}}